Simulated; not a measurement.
{"formula": "AgMn2Cl8", "space_group": "P-1", "property": "effective masses", "method": {"name": "r²SCAN+U+rVV10 without spin–orbit coupling or phonons, as the bare bands' conductivity masses, averaged over each edge's carriers at 300 K", "program": "The DFT code and BoltzTraP2 26.3.1"}, "notes": ["A carrier's mass is the harmonic mean over directions.", "The distance to the next band is the least at one k-point, among the states within 0.1 eV of the edge.", "The moments are held in their order, which a real crystal may have lost at 300 K. Another order, even of nearly the same energy, can halve or double a heavy mass.", "Values are capped at 50 mₑ. A heavier mass is only rough, and the interpolation's noise can make it far too light.", "These masses can depend strongly on the U, and with the same U two codes differed by a quarter in one of our tests. Real carriers in such a crystal may hop as small polarons, which are left out.", "The remaining notes are on the crystal's structure and ground state.", "r²SCAN+U+rVV10 can choose the wrong magnetic order, or give one to a crystal that really has none."], "caution": "Some of these results are doubtful; see the notes after them.", "structure": {"cell": {"a": 3.727, "b": 8.038, "c": 8.762, "alpha": 86.68, "beta": 83.4, "gamma": 88.83}, "sites": [["Ag", "1a", 0, 0, 0], ["Mn", "2i", 0.5368, 0.2686, 0.2732], ["Cl", "2i", 0.0347, 0.7032, 0.9454], ["Cl", "2i", -0.043, 0.7737, 0.5527], ["Cl", "2i", 0.4985, 0.5399, 0.2789], ["Cl", "2i", 0.5383, -0.0198, 0.2276]], "relaxed_in": "r²SCAN+U+rVV10 (U = 1.7 eV on Mn)", "starting_structure": "a calculated one from the Alexandria database"}, "values": {"electron_mass_mₑ": 48, "electron_masses_by_direction_mₑ": {"at 18° from [1−1−1]": 26, "at 20° from [11−1]": 44, "at 20° from [101]": "over 50"}, "electron_density_of_states_mass_mₑ": 17, "effective_density_of_conduction_states_at_300_K_per_cm3": 1.8e+21, "distance_to_the_next_conduction_band_of_its_spin_eV": 0.39, "hole_mass_mₑ": 8.7, "hole_masses_by_direction_mₑ": {"at 20° from [10−1]": 3.4, "at 6° from the normal to the ac plane": 24, "at 25° from [101]": "over 50"}, "hole_density_of_states_mass_mₑ": 11, "effective_density_of_valence_states_at_300_K_per_cm3": 9e+20, "distance_to_the_next_valence_band_of_its_spin_eV": 0.09}, "ground_state": {"method": "r²SCAN+U+rVV10", "program": "dft", "energy_above_hull_meV_per_atom": 45, "magnetic_order": "antiferromagnetic"}, "notes_on_the_results": {"notes": ["Electrons: 26.1 mₑ at 18° from [1−1−1], 43.5 at 20° from [11−1] and 640 at 20° from [101], with a harmonic mean of 47.7. Their density-of-states mass, with all bands and valleys, is 17.4 mₑ. At the edge's own wavevector, the next band of its spin lies 0.54 eV higher. Among the states within 0.1 eV of the edge, that vertical distance falls to about 0.39 eV.", "Holes: 3.37 mₑ at 20° from [10−1], 24.0 at 6° from the normal to the ac plane and 200 at 25° from [101], with a harmonic mean of 8.73. Their density-of-states mass, with all bands and valleys, is 10.9 mₑ. At the edge's own wavevector, the next band of its spin lies 0.38 eV lower. Among the states within 0.1 eV of the edge, that vertical distance falls to about 0.09 eV.", "The gap of these bands, 0.56 eV, is well under HSE06's, 1.45, but HSE06 can overstate the gaps of such compounds, so either may be the nearer.", "The real crystal may be a metal, without these band edges.", "The magnetic cell is twice as large as the crystal's primitive cell. That folds the bands, so the next band can be the same one, brought from another wavevector.", "The remaining notes are on the crystal's structure and ground state.", "The crystal's relaxation moved far from the starting structure.", "The crystal has moments on Ag, which has no U, and in our tests on such compounds the gap in r²SCAN+U+rVV10 was typically a third of HSE06's."], "on_the_method": {"known_error": "We have no test on magnets or on bands as narrow as its electrons' and holes', whose masses depend strongly on the functional and the U, and whose real carriers often hop as small polarons."}}, "run_times": {"this_property": ["r²SCAN+U+rVV10 single point with band energies, 4 runs (22 atoms, 80 k-points, spin-polarised): from 52 s (bands at 61 k-points) to 1.9 min (bands at 298 k-points) on 16 vCPUs, summing to 4.7 min.", "BoltzTraP2, band interpolation and Boltzmann transport (22 atoms, 14 bands, 319 irreducible k-points): 7 s on 4 vCPUs (Intel Xeon).", "Together these used 76 vCPU-minutes."]}}